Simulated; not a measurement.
{"material": "amorphous Ti₇₄Ba₂₆ oxide", "nominal_atomic_percent": {"Ba": 9.49, "O": 63.5, "Ti": 27.01}, "how_its_cells_were_made": "The learned potential PET-MAD-S 1.6 cooled 6 melts of about 100 atoms (starting temperature 3400 to 3900 K) at 74 to 87 K/ps, with its pressure corrected to DFT's, to 45% of their starting temperature, and then to 300 K in a few ps. VASP, in r²SCAN+rVV10 without spin, then relaxed each glass's atoms and volume at 0 K. Springs kept the hot anions from pairing. So fast a quench leaves more disorder than a real glass has, and the composition may really crystallise or unmix.", "cell": "Number 3 of 6. One cell's values scatter about the glass's.", "atoms_in_the_cell": {"Ba": 9, "O": 63, "Ti": 27}, "structure": {"method": "A learned potential's quench, last relaxed in r²SCAN+rVV10 by our DFT code.", "cubic_cell_side_angstrom": 11.061, "positions_angstrom": {"Ba": [[5.26, 9.02, 10.25], [6.56, 5.4, 1.38], [5.94, 0.34, 2.01], [2.64, 5.8, 0.05], [3.92, 2.25, 9.32], [2.36, 5.27, 4.7], [0.65, 1.67, 5.66], [9.56, 8.3, 10.04], [7.88, 4.43, 8.2]], "O": [[4.64, 1.01, 7.1], [8.88, 7.07, 7.7], [9.22, 6.47, 2.4], [6.45, 0.98, 10.44], [2.09, 3.61, 2.52], [5.91, 8.1, 5.9], [0.0, 6.39, 0.31], [7.39, 2.62, 1.26], [10.2, 1.72, 7.99], [3.46, 9.98, 1.59], [1.48, 3.09, 8.45], [1.25, 8.51, 9.31], [6.1, 2.56, 5.57], [9.21, 0.89, 1.39], [10.87, 8.65, 5.21], [8.06, 4.21, 3.36], [0.7, 10.02, 0.57], [0.43, 5.65, 2.98], [7.49, 1.2, 7.61], [3.99, 7.15, 3.94], [4.62, 2.03, 3.34], [10.48, 3.03, 3.48], [0.89, 1.17, 1.78], [0.69, 3.49, 0.05], [6.5, 10.81, 5.55], [5.49, 4.85, 3.91], [3.32, 0.09, 5.13], [7.85, 1.46, 3.77], [7.48, 8.34, 0.84], [4.84, 9.74, 7.81], [9.79, 3.96, 1.49], [3.42, 1.54, 0.78], [1.99, 0.13, 7.61], [5.18, 9.4, 3.4], [8.94, 0.06, 9.92], [6.89, 7.4, 3.55], [4.39, 5.9, 6.31], [0.48, 6.76, 7.19], [6.98, 5.54, 5.9], [0.81, 0.94, 10.03], [10.69, 10.85, 3.65], [3.68, 7.34, 9.16], [9.74, 5.91, 5.08], [6.24, 6.99, 8.39], [8.53, 3.15, 5.82], [9.28, 0.17, 5.98], [2.92, 10.54, 10.05], [4.4, 4.08, 0.97], [0.52, 4.18, 6.15], [10.58, 10.03, 8.2], [4.51, 7.36, 1.18], [2.64, 8.62, 6.72], [3.08, 2.87, 5.55], [10.53, 4.63, 9.0], [9.17, 2.88, 10.17], [5.1, 4.55, 8.97], [10.09, 8.79, 1.97], [7.51, 9.61, 8.08], [1.9, 7.67, 2.09], [8.47, 5.64, 10.55], [8.1, 9.73, 3.44], [8.44, 8.51, 5.68], [2.49, 5.58, 8.12]], "Ti": [[3.73, 8.26, 2.45], [9.58, 9.86, 4.79], [4.31, 1.74, 5.24], [2.33, 11.0, 0.63], [2.07, 7.55, 8.04], [6.9, 4.12, 4.86], [9.84, 5.02, 3.5], [8.12, 1.48, 10.83], [1.18, 10.44, 9.07], [9.22, 0.21, 8.12], [3.69, 2.86, 1.99], [7.83, 1.56, 5.67], [9.95, 4.8, 10.86], [8.26, 8.11, 2.37], [6.56, 9.1, 4.46], [10.63, 10.8, 1.84], [10.02, 7.3, 6.18], [0.14, 7.19, 1.95], [8.65, 2.51, 2.54], [4.61, 6.01, 8.15], [5.42, 6.48, 4.91], [0.08, 2.51, 9.45], [6.15, 10.95, 7.31], [7.31, 7.97, 7.26], [3.37, 10.35, 6.76], [0.51, 2.98, 1.85], [0.84, 4.77, 7.73]]}}, "density": {"method": "The volume that VASP's r²SCAN+rVV10 gave after the learned potential's quench.", "known_error": "It was 4% from the measured density (root mean square) in 45 oxide glasses and dense films.", "g_per_cm3": 4.34}, "thermal_conductivity": {"method": "Calculated by the harmonic theory of Allen and Feldman, in r²SCAN+rVV10 without spin, by our plane-wave PAW DFT code. That relaxed the cell's atoms again at its volume, to 0.003 eV/Å, and found its force constants by perturbation theory, at 500 eV and Γ. They were interpolated to 4×4×4 wavevectors, with the long-ranged forces of the Born charges. A mode's diffusivity sums its couplings to the others by the heat flux, and we gave that sum's delta function a Gaussian's standard deviation of 1.1 meV, which is four spacings of the lower half of the modes. The modes have Bose–Einstein statistics, and the structure is frozen at every temperature. Anharmonicity, the long free paths of sound waves, any electrons' heat and a film's interfaces are left out.", "known_error": "It usually reads low, and it failed its check on films. For about 55 bulk oxide glasses at room temperature, it gave a median 0.8 of the measured value, and 0.65 to 1.1 for eight in ten. About a quarter of those were measured as diffusivities, which we multiplied by our own heat capacities. For 19 oxide and nitride films the median was 0.8 too, but that range was 0.5 to 1.6, and it predicted the changes between one laboratory's films no better than assuming none. In–Zn and In–Ga–Zn oxides read 0.45 to 0.75, and no oxide of Hf or Zr could be checked. Other temperatures are nearly unchecked, and the cold values can be much lower still, as Si₃N₄'s was at 100 K.", "at_300_k_w_per_m_k": 0.768, "along_x_y_and_z_at_300_k_w_per_m_k": [0.76, 0.82, 0.724], "by_temperature_w_per_m_k": {"100 K": 0.38, "150 K": 0.525, "200 K": 0.632, "250 K": 0.71, "300 K": 0.768, "400 K": 0.842, "500 K": 0.885, "600 K": 0.911}}, "dielectric_response": {"method": "Perturbation theory in r²SCAN+rVV10 by our DFT code, on a shifted 2×2×2 mesh, with the ions' part from the harmonic modes at Γ. One soft mode can dominate that part in a cell.", "known_error": "These weren't themselves checked against measurements. In 356 oxide cells both constants were a median 2% above those of a method in VASP, whose static constant erred by about 25% against measured oxides. That one was 1.6 to 1.8 times too high for five of nine films with much La or Zr, and only 0.4 to 0.6 of the four highest measured constants, those of Nb₂O₅, SrTa₂O₆, LaLuO₃ and a bismuth borate.", "electronic_dielectric_constant": 4.41, "static_dielectric_constant": 18.9, "mean_born_charges_e": {"Ba": 2.9, "O": -2.41, "Ti": 4.65}}, "run_times": ["r²SCAN+rVV10 relaxation, perturbation theory with a field and Allen–Feldman sums in our DFT code (99 atoms): 590 s on 16 vCPUs (AMD EPYC)."]}